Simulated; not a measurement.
{"formula": "C10H13BiI2O2", "space_group": "C2/c", "property": "Bader charges", "method": {"name": "r²SCAN+rVV10, with Bader's analysis of the density", "program": "our DFT code", "known_error": "In our tests on over 100 crystals, our DFT code's and VASP's mean charges of an element differed by 0.01 e in the median, and by about 0.3 e at most, in perchlorates, where our DFT code's match a calculation with all the electrons."}, "notes": ["Sites are numbered by element in the order of the structure's list, and are given only where an element's atoms differ by 0.05 e or more.", "A Bader charge is not an oxidation state: in a salt it's usually smaller, and in an alloy it also counts how the atoms share the space.", "Our own script averages the atoms' charges, and gives any maximum of the density on a bond between two like atoms of a non-metal or metalloid to those atoms.", "The values leave out spin–orbit coupling.", "The remaining notes are on the crystal's structure and ground state.", "In a crystal of molecules, the gap in r²SCAN+rVV10 was typically 35 to 45% narrower than by G₀W₀ in our tests.", "With spin–orbit coupling a gap in r²SCAN+rVV10 is usually too narrow, so it needn't be nearer the real one than the gap without."], "structure": {"cell": {"a": 15.158, "b": 11.847, "c": 8.618, "beta": 116.4}, "sites": [["H", "4e", 0, 0.1485, 0.25], ["H", "8f", 0.122, 0.0456, 0.5032], ["H", "8f", 0.1105, 0.1911, 0.1449], ["H", "8f", 0.1751, 0.3779, 0.2244], ["H", "8f", 0.2113, 0.1436, 0.1103], ["H", "8f", 0.225, 0.4428, 0.0938], ["H", "8f", 0.2184, 0.1816, 0.7839], ["C", "4e", 0, 0.0569, 0.25], ["C", "4e", 0, 0.8231, 0.25], ["C", "8f", 0.069, 0.0012, 0.8924], ["C", "8f", 0.0686, 0.1188, 0.8932], ["C", "8f", 0.1386, 0.1834, 0.0479], ["C", "8f", 0.2123, 0.363, 0.1427], ["Bi", "4e", 0, 0.6347, 0.25], ["O", "8f", 0.1508, 0.2956, 0.9953], ["I", "8f", 0.0976, 0.3523, 0.5066]], "relaxed_in": "r²SCAN+rVV10", "starting_structure": "a measured one from the Crystallography Open Database"}, "values": {"mean_charges_e": {"H": 0.06, "C": 0.12, "Bi": 1.43, "O": -1.13, "I": -0.55}, "charges_of_unlike_sites_e": {"C1": -0.04, "C2": -0.34, "C3": -0.04, "C4": -0.02, "C5": 0.43, "C6": 0.4}, "mean_basin_volumes_Å3": {"H": 6.8, "C": 9.9, "Bi": 25.5, "O": 11.6, "I": 51.8}}, "ground_state": {"method": "r²SCAN+rVV10", "program": "our DFT code", "energy_above_hull_meV_per_atom": 194, "magnetic_order": "none"}, "notes_on_the_results": {"notes": ["The basins leave out 2% of the cell, where the density is under 0.001 electrons per bohr³."]}, "run_times": {"this_property": ["Our DFT code, r²SCAN+rVV10 single point with Bader charges (56 atoms, 75 k-points): 26 s on 16 vCPUs (AMD EPYC)."]}}